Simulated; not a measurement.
{"formula": "TmMgGa", "space_group": "P-62m", "property": "surface energy and work function", "of": {"face": "(1 0 -1 0)", "terminations": ["Ga, with Tm at 0.59 Å beneath it as cut", "Mg, with TmMgGa at 1.51 Å beneath it as cut"]}, "method": {"name": "r²SCAN on a slab", "program": "our DFT code", "known_error": "In our r²SCAN tests, work functions were 0.2 eV too low on average and up to 0.7 (37 faces of 16 crystals), and five elements' mean surface energies within 21% of measurement; compounds' are untested."}, "notes": ["The surface stress is rough: in our test on one face of a metal, it went from 0.8 to 1.9 N/m with the mesh and the thickness.", "The cut breaks 19.1 Tm–Mg (3.21 to 3.45 Å), 9.6 Mg–Ga (2.76 Å), 9.6 Tm–Ga (3.05 to 3.06 Å) and 6.4 Tm–Tm (3.69 Å) bonds per nm², for the two new faces together.", "The slab's two sides differ, so its energy and stress are their means, and any pair of numbers is in the order of the terminations.", "The slab is bare and stoichiometric. A learned potential (PET-OMat) chose its cut and starting positions, from which r²SCAN relaxed it, with its middle held. A reconstruction may have been missed, and no other thickness was tried.", "The remaining notes are on the crystal's structure and ground state.", "Tm is calculated as trivalent, with its 4f electrons held in the core, so their moment and levels are left out. Its PAW file is pslibrary's, regenerated with an added f projector that was set by agreement with VASP."], "structure": {"cell": {"a": 7.16, "c": 4.376}, "sites": [["Tm", "3f", 0.4279, 0, 0], ["Mg", "3g", 0.7565, 0, 0.5], ["Ga", "1a", 0, 0, 0], ["Ga", "2d", "1/3", "2/3", 0.5]], "relaxed_in": "r²SCAN", "starting_structure": "a measured one from the Crystallography Open Database", "slab": {"atoms": 27, "thickness_A": 18.6, "surface_cell": {"a": 4.38, "b": 7.16, "gamma": 90.0}}}, "values": {"mean_surface_energy_J_per_m2": 1.42, "work_function_eV": [4.02, 3.39], "mean_tensile_surface_stress_averaged_over_directions_N_per_m": 1.0, "outer_atoms_move_out_from_slab_middle_A": [{"Ga": -0.13}, {"Mg": -0.08}]}, "ground_state": {"method": "r²SCAN", "program": "our DFT code", "energy_above_hull_meV_per_atom": 0, "magnetic_order_without_4f_moments": "none"}, "notes_on_the_results": {"notes": ["Another cut of this face gives 1.43 J/m², as the mean of its two sides."]}, "run_times": {"this_property": ["The learned potential PET-OMat, first guess at the structure, which DFT may not use (9 atoms): 11 s on 4 vCPUs (AMD EPYC).", "The learned potential PET-OMat, screening and relaxations of candidate slabs, 3 runs (at most 112 atoms): from 22 s (1 face) to 3.6 min (11 faces) on 16 vCPUs (AMD EPYC), summing to 5.2 min.", "Our DFT code, r²SCAN relaxation in a fixed cell, 4 runs (cell with vacuum): from 28 s (27 atoms, 36 k-points, 5 steps) to 71 s (27 atoms, 54 k-points, 6 steps) on 16 vCPUs (AMD EPYC), summing to 3.9 min.", "Our DFT code, r²SCAN single point, 4 runs (cell with vacuum): from 27 s (27 atoms, 64 k-points) to 79 s (27 atoms, 104 k-points) on 16 vCPUs, summing to 4.0 min.", "Our DFT code, r²SCAN single point, 3 runs (9 atoms): from 28 s (960 k-points) to 1.8 min (1,176 k-points) on 4 vCPUs (AMD EPYC), summing to 3.9 min.", "Together these used 3.8 vCPU-hours.", "These runs were for 4 cuts of its faces together."]}}